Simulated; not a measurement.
{"formula": "Cu2CdGeTeSe3", "space_group": "Cm", "property": "spin–orbit splittings at the band edges", "method": {"name": "r²SCAN with spin–orbit coupling", "program": "dft", "known_error": "In our tests on 11 semiconductors with no atom heavier than tellurium, r²SCAN's split-off energies were typically 5% under the measured ones (in Carrier and Wei, arXiv:cond-mat/0403409), while its gaps are usually too narrow, and its spin splittings have had only one test against measurement (Sakano et al., arXiv:1205.3005)."}, "notes": ["The bands, and so the gap, were made self-consistent with spin–orbit coupling, with no atom moved.", "Coordinates of k are in the reciprocal axes of the conventional cell.", "The remaining notes are on the crystal's structure and ground state.", "The ground state's two gaps alone don't show whether spin–orbit coupling has inverted the bands.", "r²SCAN+rVV10 puts Cu's and Ag's filled d levels too high, so such a compound's gap is typically 0.6 to 1.1 eV too narrow, and can close."], "caution": "Some of these results are doubtful; see the notes after them.", "structure": {"cell": {"a": 8.29, "b": 8.259, "c": 6.937, "beta": 125.91}, "sites": [["Cu", "4b", 0, 0.2365, 0], ["Cd", "2a", 0.4921, 0, 0.4749], ["Ge", "2a", 0.978, 0, 0.4824], ["Te", "2a", 0.3632, 0, 0.7678], ["Se", "2a", 0.8868, 0, 0.7536], ["Se", "4b", 0.3545, 0.2704, 0.2157]], "relaxed_in": "r²SCAN+rVV10", "starting_structure": "a calculated one from the Open Quantum Materials Database"}, "values": {"r²SCAN_gap_without_the_coupling_eV": 0.16, "r²SCAN_gap_with_the_coupling_eV": 0.09, "valence_top_at": "near k = (0, 0.01, 0)", "conduction_bottom_at": "near k = (0, 0.01, 0)", "valence_spin_splitting_meV": 17, "valence_spin_splitting_coefficient_α_eV_Å": 1.5, "conduction_spin_splitting_meV": 11, "conduction_spin_splitting_coefficient_α_eV_Å": 1.4}, "ground_state": {"method": "r²SCAN+rVV10", "program": "dft", "energy_above_hull_meV_per_atom": 17, "magnetic_order": "none"}, "notes_on_the_results": {"notes": ["In so narrow a gap the coupling may have inverted the bands, which this calculation doesn't check.", "r²SCAN's gap with the coupling, 0.09 eV, is well under HSE06's with spin–orbit coupling, 0.68, which can make the spin splittings many times too large.", "Without the coupling, the valence edge at Γ has three levels within 119 meV. With it, the second pair of levels there lies 82 meV lower than the first, and the third 280 meV lower. The closest fit to one threefold level has a split-off energy of 221 meV. That doesn't count as a value, since the coupling may have carried them past the other edge.", "Without the coupling, the conduction edge isn't a threefold level that lies clear of the other bands, so it gets no split-off energy.", "Spins at the valence edge: the band's two branches lie 17 meV apart. The edge lies 0.006 Å⁻¹ from Γ, where time reversal makes them meet, and 5.0 meV higher than the band there. Near Γ they part by 2αk, with a linear coefficient α of 1.48 eV Å along [0 1 0], 0.60 roughly along [1 0 3], and next to nothing at right angles to both. The spins keep mostly to one axis, along [2 0 −1]. Their component along it makes up 99% of their squared length, with each direction of k weighted by its splitting squared. By the same measure, Rashba's pattern makes up 55%. But the spin–orbit field that splits the branches keeps less to one axis than the spins do, since they follow it more fully along some axes than along others. The field's share, which is the largest α² over the sum of α² along α's three principal axes, is 86%, and counts as the overall share.", "Spins at the conduction edge: the band's two branches lie 11 meV apart. The edge lies 0.004 Å⁻¹ from Γ, where time reversal makes them meet, and 3.5 meV lower than the band there. Near Γ they part by 2αk, with a linear coefficient α of 1.37 eV Å along [0 1 0], 0.99 roughly along [0 0 1], and next to nothing at right angles to both. The spins circle round the point at right angles to k, in Rashba's pattern. Their component along any one axis makes up at most 67% of their squared length, with each direction of k weighted by its splitting squared. By the same measure, Rashba's pattern makes up 97%."]}, "run_times": {"this_property": ["r²SCAN single point, 2 runs (8 atoms): 12 s (60 k-points) and 26 s (200 k-points) on 4 vCPUs (AMD EPYC).", "r²SCAN single point with band energies (8 atoms, 128 k-points, bands at 172 k-points): 19 s on 16 vCPUs (AMD EPYC).", "r²SCAN single point with band energies (8 atoms, 128 k-points, bands at 15 k-points): 20 s on 4 vCPUs (AMD EPYC).", "r²SCAN+SOC single point with band energies (8 atoms, 75 k-points, with a search for the band edges over many further k-points): 52 s on 16 vCPUs (AMD EPYC).", "Together these used 23 vCPU-minutes."]}}